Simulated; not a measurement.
{"subject": "A step of wet etching: the Ge–H bond of GeH(SiH₃)₂–H, attacked in water by HF₂⁻, with 3 further water molecules", "context": "The cluster is a free molecule that stands for one site of SiGe, with no lattice to hold it. The etchant is met in buffered and dilute HF. Clusters and etchants are crossed systematically, so this needn't be a workable etch, and one step's rate isn't a film's etch rate.", "cluster_smiles": "[SiH3][GeH:1]([SiH3])[H:2]", "etchant_smiles": "[F-:3].F", "numbered_atoms": "1 is the centre, 2 leaves it, and 3 or an atom like it attacks. Protons on N, O, S and halogens are free to move, so the names are of the starting forms.", "total_charge": -1, "method": {"search": "A learned potential (OrbMol-v2), with a correction for the solvent that we fitted to DFT, searched at random for the complexes, intermediates and saddles, with protons passing directly or by way of the other molecules. It kept only paths on which the named etchant breaks the named bond, though a water may bind the centre too, and which leave the cluster's other bonds whole. So an attack by another of the molecules, on another bond or on a capping group may be faster. Most of that search ran on a quicker network that we taught to copy the potential, which then refined the lowest. All structures are closed shells, so no path by way of radicals, or of the solid's own electrons and holes, was searched.", "structures_and_vibrations": "B3LYP-D4 in PySCF, in a C-PCM continuum of water with SMD's radii (but at least 2 Å for metals), then converged the lowest candidates, followed each saddle downhill to both its ends by relaxations in short steps, and gave the vibrations, by differences of its forces. Its basis is def2-SVP on H to F, and def2-TZVP on heavier atoms without the main groups' f functions, with diffuse functions on N, chalcogens and halogens. Every structure, vibration and energy here is from DFT or beyond. ", "energies": "Final energies are single points by PySCF, in the def2-TZVPD basis with density fitting, in SMD's continuum of water at 25 °C, with SMD18's radii for Br and I and at least 2 Å for each metal. Elements past Kr have def2's scalar-relativistic core potentials, and there is no other relativity, no spin–orbit coupling and no counterpoise correction. The second continuum is C-PCM, with 1.2 times the van der Waals radii (1.32 Å for H, and at least 2.4 Å for metals) and no surface tensions. The values in a vacuum are on the same structures. There most ions with two or more negative charges don't bind their last electrons, which only the basis holds in. CCSD(T) is a composite estimate of its basis limit in a vacuum, with ωB97M-V's solvation energy added: Hartree–Fock in quadruple zeta, MP2's correlation extrapolated from triple and quadruple zeta (both by PySCF), and Psi4's DLPNO-CCSD(T) less its local MP2 in triple zeta, with its normal cut-offs, but for a tight one on pairs and looser ones on triples. The bases are jun-cc-pV(n+d)Z for H, B to F and Al to Cl, cc-pwCVnZ for the d block, and aug-cc-pwCVnZ less its highest diffuse shell for the heavier p block, with core potentials from Cu on. The d block's outer cores and the heavier p block's d shells are correlated, and other cores are frozen. On 14 small reactions of ours, the local approximation was 0.014 eV (0.6% of their mean size) from canonical CCSD(T) on average, and at most 0.04 eV (3%), and bound every complex a little too weakly.", "charges_and_bond_orders": "Charges, Wiberg's bond orders (both in intrinsic atomic orbitals) and frontier levels are ωB97M-V's in SMD. Atoms are numbered by their lines in that point's own structure, and angles are in degrees.", "free_energies": "A free energy adds to each method's energy the zero-point and thermal terms of a rigid rotor and harmonic oscillator, with Grimme's free-rotor entropy for soft modes, at 1 mol/L. Each state is the lowest arrangement that was found for it, with no symmetry number or entropy of conformers, so values are for one bond. Changes of conformer and of hydrogen bonds, the moves of protons away from an intermediate's centre or within the reactants' and products' complexes, and a metal's uptake of water are all taken to be fast.", "barriers_and_rates": "The barrier is the largest rise in free energy along the path, from the separate reactants, their complex, or any intermediate that is reached before that rise's top. B3LYP-D4, with estimated thermal terms, judges which minima off the path are so reached. But where such a minimum seemed deep enough to raise the barrier, and its way in lay within about 30 kJ/mol of that top, ωB97M-V at 25 °C settles it for all methods. Every method's barrier is along the path that is lowest by ωB97M-V, which needn't be its own lowest. Rates are Eyring's, with no tunnelling or recrossing. The continuum is that of pure water at 25 °C at every temperature, which is a rough stand-in for a hot or concentrated bath, and its own entropy is counted in the energy. Bringing molecules together costs a gas's entropy here, so a barrier from the separate reactants probably grows too fast with temperature, by roughly 15 kJ/mol in 100 K, and these rates give no reliable activation energy."}, "known_errors": "These calculations missed their check against measurements, in every method. On 31 measured rates of molecules in water, ωB97M-V's barriers are 13 kJ/mol (17%) off on average, which is over a hundredfold in rate. It orders 49 of 53 clearly different pairs of molecules' rates rightly, but its differences are about as far off as the measured ones are large. Against 19 etch rates of Si, Ge and their compounds, each taken as one site's barrier, it's 27 kJ/mol (30%) off, and orders only 16 of 21 clear pairs rightly, so it doesn't predict selectivities. Its 22 activation energies are 30 kJ/mol (51%) too low on average. No molecule tested an oxidation, fluoride's attack on Si, or any bond of Si or Ge but Si–O, and nothing tested HfO₂, ZrO₂, a low-k film or any III–V compound but AlN. For bonds of Ge, ωB97M-V rightly makes SiGe slower than Si in TMAH, but with a barrier 40 kJ/mol (46%) too high. That of Ge in H₂O₂ is 57 (83%) too high, which wrongly makes it slower than Si there, though it really etches far faster. In our own tests, three new searches in place of the one, with an earlier and less thorough way of following them up, moved 102 barriers by 4 kJ/mol (6%) on average, 13 of them by over 10, and by at most 26. Converging and vibrating the structures again in a triple-zeta basis on every atom moved 21 smaller cases' barriers by 1.2 kJ/mol (1.4%) on average, and by at most 4. The forces leave out the grid's response. Adding it, on a finer grid, moved 34 structures' free energies by 0.3 kJ/mol on average (0.4% of a typical barrier), and by at most 3.", "separate_reactants": {"about": "The zero of every level is the cluster alone at 1 mol/L, and the etchant together with its waters at 1 mol/L, each in the continuum. The etchant's waters are arranged as in a further search, for forms with fewer hydrogen bonds, whose softer vibrations lower the free energy. ", "cluster": {"centre": "Ge2", "centre's_charge": 0.05, "centre's_neighbours": [{"atoms": "Ge2–H7", "group": "H, which leaves", "length_ang": 1.545, "bond_order": 0.97, "charge": -0.07}, {"atoms": "Ge2–Si1", "group": "SiH₃", "length_ang": 2.391, "bond_order": 1.0, "charge": 0.44, "angle_from_the_leaving_atom": 109}, {"atoms": "Ge2–Si3", "group": "SiH₃", "length_ang": 2.391, "bond_order": 1.0, "charge": 0.44, "angle_from_the_leaving_atom": 109}, {"atoms": "Ge2–H8", "group": "H", "length_ang": 1.545, "bond_order": 0.97, "charge": -0.07, "angle_from_the_leaving_atom": 107}], "highest_filled_eV": -9.633, "lowest_empty_eV": 1.108}, "etchant_with_its_waters": {"molecules": "HF₂⁻ + 3 H₂O", "highest_filled_eV": -11.33, "imaginary_modes_counted_as_real_per_cm": ["52i"]}}, "mechanism": "direct: no adduct of the new group was found to lie on the path", "lowest_path_found": [{"point": "the reactants' complex", "molecules": "GeSi₂H₈ + HF₂⁻ + 3 H₂O", "free_energy_at_25_C_kJ_per_mol": {"ωB97M-V": 35.5, "PBE0-D3(BJ)": 32.8, "r²SCAN-D4": 31.6, "LC-ωPBE-D3(BJ)": 35.0, "CCSD(T)": 41.5, "ωB97M-V in C-PCM": 37.1}, "energy_without_thermal_terms_by_ωB97M-V_kJ_per_mol": -23.4, "centre": "Ge2", "centre's_charge": 0.05, "centre's_neighbours": [{"atoms": "Ge2–H4", "group": "H, which leaves", "length_ang": 1.546, "bond_order": 0.97, "charge": -0.07}, {"atoms": "Ge2–Si1", "group": "SiH₃", "length_ang": 2.389, "bond_order": 1.0, "charge": 0.43, "angle_from_the_leaving_atom": 109}, {"atoms": "Ge2–Si3", "group": "SiH₃", "length_ang": 2.39, "bond_order": 1.0, "charge": 0.43, "angle_from_the_leaving_atom": 109}, {"atoms": "Ge2–H13", "group": "H", "length_ang": 1.54, "bond_order": 0.97, "charge": -0.07, "angle_from_the_leaving_atom": 107}]}, {"point": "saddle 1", "what": "Between the two ends of its descents, Ge2–F5 forms, Ge2–F6 forms, Ge2–H4 breaks and H17 moves from F6 to H4.", "unstable_mode_per_cm": "481i", "that_mode_mostly_changes": ["F6–H17", "H4–H17", "Ge2–H4"], "free_energy_at_25_C_kJ_per_mol": {"ωB97M-V": 144.1, "PBE0-D3(BJ)": 143.1, "r²SCAN-D4": 129.1, "LC-ωPBE-D3(BJ)": 152.3, "CCSD(T)": 166.1, "ωB97M-V in C-PCM": 143.9}, "energy_without_thermal_terms_by_ωB97M-V_kJ_per_mol": 79.0, "centre": "Ge2", "centre's_charge": 0.36, "centre's_neighbours": [{"atoms": "Ge2–H4", "group": "H₂, which leaves", "length_ang": 1.939, "bond_order": 0.34, "charge": -0.24}, {"atoms": "Ge2–Si1", "group": "SiH₃", "length_ang": 2.393, "bond_order": 0.98, "charge": 0.44, "angle_from_the_leaving_atom": 89}, {"atoms": "Ge2–Si3", "group": "SiH₃", "length_ang": 2.389, "bond_order": 0.97, "charge": 0.45, "angle_from_the_leaving_atom": 91}, {"atoms": "Ge2–F5", "group": "F", "length_ang": 2.008, "bond_order": 0.34, "charge": -0.66, "hydrogen_bonds_accepted": 1, "angle_from_the_leaving_atom": 176}, {"atoms": "Ge2–F6", "group": "FH", "length_ang": 3.506, "bond_order": 0.04, "charge": -0.63, "hydrogen_bonds_accepted": 1, "angle_from_the_leaving_atom": 33}, {"atoms": "Ge2–H13", "group": "H", "length_ang": 1.541, "bond_order": 0.94, "charge": -0.07, "angle_from_the_leaving_atom": 84}], "other_changing_bonds": [{"atoms": "H4–H17", "length_ang": 0.987, "bond_order": 0.45}, {"atoms": "F6–H17", "length_ang": 1.184, "bond_order": 0.36}]}, {"point": "the products' complex", "molecules": "GeSi₂H₇F₂⁻ + H₂ + 3 H₂O", "free_energy_at_25_C_kJ_per_mol": {"ωB97M-V": 31.7, "PBE0-D3(BJ)": 48.1, "r²SCAN-D4": 31.7, "LC-ωPBE-D3(BJ)": 43.8, "CCSD(T)": 49.0, "ωB97M-V in C-PCM": 30.7}, "energy_without_thermal_terms_by_ωB97M-V_kJ_per_mol": -19.8, "centre": "Ge2", "centre's_charge": 0.56, "centre's_neighbours": [{"atoms": "Ge2–H4", "group": "H₂, which leaves", "length_ang": 3.685, "bond_order": 0, "charge": 0.0}, {"atoms": "Ge2–Si1", "group": "SiH₃", "length_ang": 2.388, "bond_order": 0.97, "charge": 0.42}, {"atoms": "Ge2–Si3", "group": "SiH₃", "length_ang": 2.385, "bond_order": 0.97, "charge": 0.43}, {"atoms": "Ge2–F5", "group": "F", "length_ang": 1.908, "bond_order": 0.45, "charge": -0.68, "hydrogen_bonds_accepted": 0}, {"atoms": "Ge2–F6", "group": "F", "length_ang": 2.241, "bond_order": 0.21, "charge": -0.66, "hydrogen_bonds_accepted": 2}, {"atoms": "Ge2–H13", "group": "H", "length_ang": 1.54, "bond_order": 0.94, "charge": -0.09}]}], "barrier": {"at_25_C_kJ_per_mol": {"ωB97M-V": 144.1, "PBE0-D3(BJ)": 143.1, "r²SCAN-D4": 129.1, "LC-ωPBE-D3(BJ)": 152.3, "CCSD(T)": 166.1, "ωB97M-V in C-PCM": 143.9}, "range_over_the_methods_kJ_per_mol": 37.0, "that_range_as_percent_of_ωB97M-V's_barrier": 26, "by_ωB97M-V_it_runs": "from the separate reactants to saddle 1", "its_parts_by_ωB97M-V_kJ_per_mol": {"energy_in_a_vacuum": 48.4, "the_continuum": 30.6, "zero_point_energy": 4.7, "thermal_enthalpy": -3.6, "minus_T_times_entropy": 64.1}, "the_same_rise_by_the_structures'_B3LYP-D4_kJ_per_mol": 146.2}, "rates": [{"celsius": 25, "barrier_by_ωB97M-V_kJ_per_mol": 144.1, "log10_of_the_rate_per_second_with_1_mol_per_L_of_etchant": {"ωB97M-V": -12.5, "PBE0-D3(BJ)": -12.3, "r²SCAN-D4": -9.8, "LC-ωPBE-D3(BJ)": -13.9, "CCSD(T)": -16.3, "ωB97M-V in C-PCM": -12.4}, "log10_of_the_dilute_rate_constant_from_the_separate_reactants_by_ωB97M-V_L_per_mol_s": -12.5}, {"celsius": 80, "barrier_by_ωB97M-V_kJ_per_mol": 155.4, "log10_of_the_rate_per_second_with_1_mol_per_L_of_etchant": {"ωB97M-V": -10.1, "PBE0-D3(BJ)": -10.0, "r²SCAN-D4": -7.9, "LC-ωPBE-D3(BJ)": -11.3, "CCSD(T)": -13.4, "ωB97M-V in C-PCM": -10.1}}], "net_reaction": {"about": "That bond's reaction with the neutral reagent, between separate molecules in the continuum with no explicit water, each at 1 mol/L but for water, which is pure. Against eight measured equilibria, ωB97M-V's net reactions are 28 kJ/mol (109%) too favourable for the four in which HF replaces a borate's OH, and 6 (47%) off on average for the rest. Against the NBS tables (Wagman et al., J. Phys. Chem. Ref. Data 11, Suppl. 2, 1982), ωB97M-V in SMD hydrates a lone HF 14 kJ/mol (43%) too weakly, and a water 4 kJ/mol (16%) too strongly, which by itself makes the side with HF too high.", "smiles": "F + [SiH3][GeH2][SiH3] >> [F][GeH]([SiH3])[SiH3] + [H][H]", "free_energy_at_25_C_kJ_per_mol": {"ωB97M-V": -20.9, "PBE0-D3(BJ)": -12.3, "r²SCAN-D4": -25.2, "LC-ωPBE-D3(BJ)": -15.5, "CCSD(T)": -12.2, "ωB97M-V in C-PCM": -22.3}, "energy_without_thermal_terms_by_ωB97M-V_kJ_per_mol": -15.8}, "starts_in_the_search": 10404, "series": ["Ge–H, with H or SiH₃ on the centre, in which what changes is the number of SiH₃ groups on the centre", "MH–H with two M′H₃ groups, in which what changes is the elements M and M′", "GeH(SiH₃)₂–H with each etchant"], "structures_ang": {"the separate cluster": ["Si -1.481 -1.152 -0.720", "Ge -0.502 0.791 0.270", "Si 1.864 0.550 0.514", "H -1.223 -2.344 0.131", "H -2.951 -0.991 -0.875", "H -0.888 -1.396 -2.061", "H -0.806 2.025 -0.609", "H -1.141 1.042 1.655", "H 2.465 1.764 1.126", "H 2.170 -0.618 1.382", "H 2.494 0.328 -0.813"], "the reactants' complex": ["Si -2.833 0.533 -0.600", "Ge -1.360 -0.082 1.178", "Si -0.317 1.846 2.131", "H -2.170 -0.809 2.276", "F 2.430 -2.531 0.359", "F 0.850 -3.284 -1.110", "O 1.128 1.064 -1.591", "O 2.788 0.081 0.357", "O -0.109 -1.227 -2.639", "H -2.119 1.362 -1.604", "H -3.962 1.333 -0.054", "H -3.394 -0.664 -1.280", "H -0.285 -1.062 0.673", "H -1.320 2.666 2.860", "H 0.283 2.685 1.060", "H 0.760 1.460 3.081", "H 1.619 -2.919 -0.390", "H 0.493 1.679 -1.196", "H 1.692 0.756 -0.839", "H 2.661 0.393 1.266", "H 2.645 -0.900 0.397", "H 0.298 -0.419 -2.256", "H 0.223 -1.962 -2.080"], "saddle 1": ["Si -2.173 -0.442 -0.062", "Ge -0.757 1.047 1.165", "Si 1.626 1.181 1.060", "H -0.665 -0.262 2.593", "F -0.863 2.510 -0.206", "F -0.068 -2.276 2.046", "O 1.488 -2.254 -0.126", "O -0.242 1.551 -2.589", "O 1.080 -0.927 -2.566", "H -3.109 -1.114 0.875", "H -1.383 -1.474 -0.773", "H -2.966 0.325 -1.058", "H -1.459 1.919 2.224", "H 2.294 0.140 1.879", "H 2.079 1.066 -0.347", "H 2.029 2.518 1.573", "H -0.393 -1.176 2.338", "H 2.382 -2.093 0.209", "H 0.912 -2.254 0.676", "H -1.083 1.442 -3.057", "H -0.487 1.949 -1.717", "H 0.605 -0.073 -2.473", "H 1.152 -1.302 -1.662"], "the products' complex": ["Si -0.398 1.447 1.234", "Ge 1.013 1.349 -0.690", "Si 0.163 0.604 -2.791", "H -2.451 2.381 -1.413", "F 1.105 3.218 -1.060", "F 0.945 -0.852 -0.276", "O 2.012 -1.687 1.962", "O -1.288 -2.210 -0.110", "O -0.397 -3.101 2.420", "H -1.630 0.652 0.996", "H -0.795 2.845 1.549", "H 0.305 0.882 2.416", "H 2.525 1.197 -0.443", "H 1.115 -0.349 -3.420", "H -0.054 1.736 -3.731", "H -1.134 -0.090 -2.589", "H 2.057 -0.915 2.546", "H -1.941 2.947 -1.425", "H 0.473 -2.647 2.378", "H -1.997 -1.557 -0.007", "H -0.462 -1.667 -0.220", "H 1.649 -1.333 1.105", "H -0.816 -2.847 1.568"]}, "run_times": ["search by a learned potential (OrbMol-v2) plus a model of solvation, 4 runs (11 to 23 atoms): 16 to 1,349 s each on 16 vCPUs (AMD EPYC).", "convergence of saddles, with the descents to their ends, by B3LYP-D4 in C-PCM water, in PySCF (23 atoms): 939 s on 8 vCPUs (AMD EPYC).", "relaxation of the lowest candidates by B3LYP-D4 in C-PCM water, in PySCF, 2 runs (23 atoms): 401 to 530 s each on 8 vCPUs (AMD EPYC).", "vibrations by B3LYP-D4 in C-PCM water, in PySCF, 3 runs (23 atoms): 463 to 704 s each on 16 vCPUs (AMD EPYC, Intel Xeon).", "relaxation of the lowest candidates by B3LYP-D4 in C-PCM water, in PySCF, 5 runs (2 to 12 atoms): 12 to 105 s each on 4 vCPUs (AMD EPYC).", "vibrations by B3LYP-D4 in C-PCM water, in PySCF, 5 runs (2 to 12 atoms): 4 to 193 s each on 4 vCPUs (AMD EPYC).", "search by a learned potential (OrbMol-v2) plus a model of solvation, 2 runs (2 atoms): 11 to 13 s each on 4 vCPUs (AMD EPYC).", "def2-TZVPD single points in PySCF, in four functionals in SMD water, and in ωB97M-V also in C-PCM and a vacuum, 8 runs (2 to 23 atoms): 5 to 516 s each on 4 vCPUs (AMD EPYC, Intel Xeon)."]}